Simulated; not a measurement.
{"formula": "CdSeO4·H2O", "space_group": "P2_1/c", "property": "effective masses", "method": {"name": "r²SCAN without spin–orbit coupling or phonons, as the bare bands' conductivity masses, averaged over each edge's carriers at 300 K", "program": "The DFT code and BoltzTraP2 26.3.1", "known_error": "We have no test on bands as narrow as its holes', whose masses depend strongly on the functional, and whose real carriers often hop as small polarons, while in our tests the electrons' masses of 12 semiconductors were 8% off HSE06's."}, "notes": ["A carrier's mass is the harmonic mean over directions.", "The distance to the next band is the least at one k-point, among the states within 0.1 eV of the edge.", "The remaining notes are on the crystal's structure and ground state.", "The gap in r²SCAN is typically 20 to 30% too narrow, by our tests."], "structure": {"cell": {"a": 7.69, "b": 7.693, "c": 8.229, "beta": 120.88}, "sites": [["Cd", "4e", 0.208, 0.237, 0.2586], ["H", "4e", 0.1998, -0.0119, 0.5156], ["H", "4e", 0.4159, 0.0703, 0.6157], ["Se", "4e", 0.2627, 0.6161, 0.5174], ["O", "4e", 0.1092, 0.7246, 1.0012], ["O", "4e", 0.1174, 0.0105, 0.8358], ["O", "4e", 0.2704, 0.101, 0.5406], ["O", "4e", 0.343, 0.5065, 0.7169], ["O", "4e", 0.4576, 0.6958, 0.5142]], "relaxed_in": "r²SCAN", "starting_structure": "a measured one from the Crystallography Open Database"}, "values": {"electron_mass_mₑ": 0.44, "electron_masses_by_direction_mₑ": {"at 13° from the normal to the bc plane": 0.42, "along b": 0.43, "at 13° from c": 0.49}, "electron_density_of_states_mass_mₑ": 0.44, "effective_density_of_conduction_states_at_300_K_per_cm3": 7.2e+18, "conduction_bottom_at": "Γ", "distance_to_the_next_conduction_band_eV": 2.06, "hole_mass_mₑ": 3.3, "hole_masses_by_direction_mₑ": {"along b": 1.8, "at 15° from c": 4.7, "at 15° from the normal to the bc plane": 6.7}, "hole_density_of_states_mass_mₑ": 3.4, "effective_density_of_valence_states_at_300_K_per_cm3": 1.5e+20, "valence_top_at": "Γ", "distance_to_the_next_valence_band_eV": 0.04}, "ground_state": {"method": "r²SCAN", "program": "dft", "energy_above_hull_meV_per_atom": 0, "magnetic_order": "none"}, "run_times": {"this_property": ["r²SCAN single point with band energies, 6 runs (36 atoms, 3×3×3 k-mesh): from 16 s (bands at 46 k-points) to 46 s (bands at 320 k-points) on 16 vCPUs (AMD EPYC), summing to 3.0 min.", "BoltzTraP2, band interpolation and Boltzmann transport (36 atoms, 11 bands, 483 irreducible k-points): 17 s on 4 vCPUs (Intel Xeon).", "Together these used 48 vCPU-minutes."]}}